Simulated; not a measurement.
{"formula": "BiRhS", "space_group": "P2_13", "property": "point defect", "of": {"defect": "interstitial H"}, "method": {"name": "DD-RSH-CAM supercell at one k-point, with the atoms held where r²SCAN left them after a search in PBEsol, and corrected for its size", "program": "VASP 6.6.1, with our DFT code for the band gap and the permittivities, and pydefect 0.10.1 for the correction", "known_error": "Hydrogen's levels were 0.13 eV from measured ones on average in eight semiconductors."}, "notes": ["Charges from +1 to −1 were calculated, in a supercell of 48 atoms whose images lie 10.7 Å apart. There, at one mean-value k-point, away from Γ, VASP relaxed twelve defect structures with PBEsol, and then, with r²SCAN, the best at each charge that the defect held. A relaxation stops, often at its first step in the second functional, once it is predicted to gain under 4 meV more in the first or 8 meV in the second, and that gain is counted. One that runs out of steps may have up to 50 meV left. The size correction (after Kumagai and Oba) uses a static permittivity of 32.", "This method can miss carriers that trap themselves on low-spin Co in its oxides, so it may miss one on Rh here, and a shallow level may in truth be deep.", "Only its likeliest places were calculated, so a lower one may have been missed. Only the nearest neighbours are listed, so longer bonds may be left out.", "A shallow level's depth isn't the hybrid's own, since the model takes its mass and permittivity from the study in r²SCAN.", "The remaining notes are on the crystal's structure and ground state.", "Without spin–orbit coupling, the gap in r²SCAN of a compound of Pb, Bi or Po can be far wider than the real one, as it is in PbTe and Bi₂Te₃.", "With spin–orbit coupling a gap in r²SCAN is usually too narrow, so it needn't be nearer the real one than the gap without."], "caution": "Some of these results are doubtful; see the notes after them.", "structure": {"cell": {"a": 6.183}, "sites": [["Bi", "4a", 0.3723, 0.3723, 0.3723], ["Rh", "4a", 0.0205, 0.0205, 0.0205], ["S", "4a", 0.6185, 0.6185, 0.6185]], "relaxed_in": "r²SCAN", "starting_structure": "a calculated one from the Materials Project"}, "values": {"host_band_gap_eV": 0.76, "stable_charges": [1, 0], "transition_levels": [{"charges": "+1/0", "above_valence_band_eV": 0.76, "below_conduction_band_eV": 0.0, "kind": "shallow donor"}]}, "ground_state": {"method": "r²SCAN", "program": "our DFT code", "energy_above_hull_meV_per_atom": 0, "magnetic_order": "none"}, "notes_on_the_results": {"notes": ["VASP then ran DD-RSH-CAM on two of the defect's structures and on the perfect cell, with the atoms held. Those are the states that were stable in r²SCAN or might become so, and the hybrid hasn't tested any other charge. The valence-band top is the perfect cell's highest level, moved by r²SCAN's step from its k-point to the true top, and the gap of 0.8 eV is DD-RSH-CAM's by our DFT code. These values leave out spin–orbit coupling, which narrows the ground state's gap by 0.14 eV. DD-RSH-CAM's share of exact exchange falls from 100% at short range to 4% at long range, which is the inverse of the crystal's electronic permittivity, and is half way between at 0.4 Å. Where a band edge is made of d levels whose shell isn't full, DD-RSH-CAM's gap can be far too wide: by 1 to 3 eV in the monoxides from MnO to NiO (Liu et al., 2020, J. Phys.: Condens. Matter 32, 015502). In our tests it is 0.7 eV too wide in TiO₂, whose shell is empty, and in LiCoO₂, whose cobalt has no moment, it is 6.5 eV where HSE06 gives 4.2.", "As the Fermi level rises through the gap, the defect's charge goes from +1 to 0. (+1/0) is shallow: no deeper state of its electron was found, and a hydrogen-like model with a calculated band mass of 0.66 free-electron masses binds it by under 0.01 eV. No negative state was found to be stable in the gap.", "Counting from the valence-band top, the study from r²SCAN's energies, in HSE06's gap of 0.9 eV, has (+1/0) shallow, under 0.01 eV from the conduction-band bottom by a hydrogen-like model.", "At a charge of +1, it has 1 Rh at 1.59 Å.", "In DD-RSH-CAM some of the charge is in a band at a charge of 0, so that state is left out.", "These further numbers aren't settled. A state at a charge of 0 isn't counted, since some of the charge is in a band. If it is counted, then by DD-RSH-CAM's own states, at +1 and 0, (+1/0) lies 0.10 eV below the conduction-band bottom. The energy of so spread an electron depends on the cell. At its one k-point, the perfect crystal's lowest empty level lies 0.12 eV above the conduction-band bottom, and the electron gains up to 0.09 eV by exchange with itself."]}, "run_times": {"this_property": ["Our DFT code, r²SCAN DFPT permittivity and Born charges with their ground state (12 atoms, 5×5×5 k-mesh, further k-points of its own for the field's response): 20 s on 16 vCPUs (AMD EPYC).", "Our DFT code, RPA@r²SCAN dielectric matrix at one q-point with its ground state (12 atoms, 4 k-points, 986 empty bands, 150 eV screening cutoff): 17 s on 16 vCPUs (AMD EPYC).", "Our DFT code, DD-RSH-CAM single point, 2 runs (12 atoms, 54 k-points): 40 to 45 s each on 16 vCPUs (AMD EPYC).", "Our DFT code, DD-RSH-CAM's screened stand-in single point with band energies (12 atoms, 54 k-points, bands at 4 k-points): 80 s on 16 vCPUs (AMD EPYC).", "Our DFT code, HSE06 single point with band energies (12 atoms, 54 k-points, bands at 4 k-points): 71 s on 16 vCPUs (AMD EPYC).", "Our DFT code, HSE06 single point (12 atoms, 54 k-points): 29 s on 16 vCPUs (AMD EPYC).", "Our DFT code, r²SCAN single point with band energies (12 atoms, 5×5×5 k-mesh, bands at 4 k-points): 12 s on 4 vCPUs (AMD EPYC).", "Our DFT code, r²SCAN DFPT Γ-point phonons, permittivity and Born charges with their ground state (12 atoms, 5×5×5 k-mesh, further k-points of its own for the field's response): 50 s on 16 vCPUs (AMD EPYC).", "pydefect, finite-size charge corrections, 13 runs: 2 s each on 4 vCPUs, summing to 26 s.", "Its runs, timed or not, include those on the perfect crystal, and the semilocal search for the defect's structures."]}}